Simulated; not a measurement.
{"material": "ScCu on ZnO(0001)", "family": "contacts to zinc oxide and gallium oxide", "design": {"semiconductor": "ZnO", "face": "(0001)", "contact": "ScCu"}, "name": "ScCu on ZnO(0001)", "semiconductor": "ZnO", "semiconductor_face": "(0001)", "contact": "ScCu", "contact_structure": "relaxed from COD 1523972", "contact_space_group": "Pm-3m", "spin": "none, so any magnetic order is left out", "terminating_element": null, "segregated_element": null, "method": "Periodic cells of alternating semiconductor and contact, each with two interfaces and its own orientation of the contact, which takes the strain. The learned potential PET-MAD chose each cell's endings and arrangement. Our DFT code then relaxed all but the semiconductor's middle in r²SCAN (PAW, 480 eV). A barrier joins r²SCAN's Fermi level to the bulk's HSE06 band edges through the electrostatic potential in that middle, with spin–orbit coupling in the valence edge. It is the named face's, and the interface energy is the mean of that face's and the opposite one's. The interface energy is against the bulk semiconductor and the strained contact, whose strain energy is the learned potential's, at the chemical potentials given, which are in the middle of any range that is left free, and against the pure element for any added atoms. That with no reservoir has each cell at the potentials that favour it least, of those that the two crystals allow. A relaxation has settled once its forces are under 0.12 eV/Å and the next step promises under 0.03 eV, or once they are under 0.35 eV/Å and two steps have gained under 0.03 eV.", "check_against_measurements": {"summary": "This method failed its comparison with measurements on such contacts. Against published electron barriers of 28 contacts on ZnO and β-Ga₂O₃, it was 0.57 eV off (root mean square), and 0.28 eV too low on average. The difference between two contacts was 0.75 eV off, which is worse than the 0.25 eV of predicting none, as it makes barriers vary with the metal far more than measured ones do. Compounds and interface energies are unchecked. That comparison came before the search was made to favour stoichiometric faces, and a rerun of most of its cases was still worse than predicting none. The calculated gaps of ZnO and β-Ga₂O₃ are only 2.50 and 4.19 eV, against a measured 3.35 (as quoted in Allen's thesis, University of Canterbury, 2008) and 4.88 (as quoted by Mock et al., Physical Review B 96, 245205, 2017), so hole barriers are probably too low. So these values are this method's, and aren't known to be a real contact's.", "properties": {}}, "notes": ["on this polar face the barrier is rough, as the potential's slope in the semiconductor's middle is followed in a straight line to the face", "every interface is clean and at 0 K; the search lets the outer 3 to 4 Å of each crystal mix, which for a reactive metal can take up most or all of the contact, as that may be only 11 Å thick", "the search is short and can miss the lowest arrangement, and the barriers have no image lowering or band bending", "the k-mesh is shifted to leave out the zone's centre, so states at a band's very edge aren't sampled; a negative barrier means that the Fermi level lies in the band, and its size is rough", "VASP supplied the band edges' small steps from the k-mesh to the true extrema, and the spin–orbit shift", "in choosing the cells, any more or less O than a stoichiometric face has was priced at whichever end of the semiconductor's range of chemical potentials favours it least", "the search could add or remove outer atoms, so the element that meets the contact needn't be the one that usually ends this face"], "caution": "Some of these results are doubtful; see the notes after them.", "electron_barrier_eV": -0.05, "hole_barrier_eV": 2.54, "hse06_band_gap_eV": 2.5, "interface_energy_J_per_m2": -5.95, "interface_energy_with_no_reservoir_J_per_m2": -4.22, "values_are": "means over the cells", "cells_without_a_result": 0, "barrier_standard_error_eV": 0.27, "barrier_standard_error_is": "from the 0.27 eV by which such a contact's cells usually scatter", "chemical_potentials_against_the_elements_eV": {"Zn": -1.64, "O": -1.64, "Sc": -0.29, "Cu": -0.29}, "cells": [{"contact_face": "(111)", "contact_strains_percent": [-6.4, -6.4], "area_angstrom2": 63.6, "formula": "Cu24O63Sc32Zn56", "electron_barrier_eV": -0.05, "hole_barrier_eV": 2.54, "interface_energy_J_per_m2": -5.95, "rough_electron_barrier_at_the_opposite_face_eV": -0.47, "depth_of_the_deepest_atom_whose_bonding_differs_from_the_bulks_angstrom": 5.2, "k_mesh": [4, 4, 1], "largest_force_eV_per_angstrom": 0.058, "relaxation_settled": true, "thickest_mixed_layer_angstrom": 2.8, "contact_atoms": 56, "contact_atoms_over_3.6_angstrom_from_the_semiconductors": 25, "structure_from_the_learned_potential": {"lattice_angstrom": [[-1.619, 8.415, 0.0], [-6.478, -5.61, 0.0], [2.935, 1.106, 37.759]], "species": ["Cu", "Cu", "Cu", "Cu", "Sc", "Sc", "Sc", "Sc", "Cu", "Cu", "Cu", "Cu", "O", "O", "O", "Sc", "Sc", "Sc", "O", "Sc", "Sc", "Zn", "O", "O", "O", "Sc", "Zn", "Zn", "Zn", "Zn", "Zn", "Zn", "O", "O", "O", "O", "O", "O", "O", "Zn", "Zn", "Zn", "Zn", "Zn", "Zn", "Zn", "O", "O", "O", "O", "O", "O", "O", "Zn", "Zn", "Zn", "Zn", "Zn", "Zn", "Zn", "O", "O", "O", "O", "O", "O", "O", "Zn", "Zn", "Zn", "Zn", "Zn", "Zn", "Zn", "O", "O", "O", "O", "O", "O", "O", "Zn", "Zn", "Zn", "Zn", "Zn", "Zn", "Zn", "O", "O", "O", "O", "O", "O", "O", "Zn", "Zn", "Zn", "Zn", "Zn", "Zn", "Zn", "O", "O", "O", "O", "O", "O", "O", "Zn", "Zn", "Zn", "Zn", "Zn", "Zn", "Zn", "Zn", "Zn", "Zn", "Zn", "Zn", "Zn", "O", "O", "Zn", "O", "O", "Sc", "O", "Sc", "O", "Sc", "O", "Sc", "Sc", "O", "O", "O", "Sc", "O", "Sc", "O", "O", "O", "Sc", "Sc", "Cu", "Cu", "Sc", "Cu", "Cu", "Cu", "Cu", "Cu", "Cu", "Sc", "Sc", "Sc", "Sc", "Cu", "Cu", "Cu", "Cu", "Sc", "Sc", "Sc", "Sc", "Cu", "Cu", "Cu", "Cu", "Sc", "Sc", "Sc", "Sc"], "cartesian_positions_angstrom": [[-6.399, -0.344, -16.817], [-2.254, -1.835, -16.772], [-2.844, 2.554, -16.601], [-5.361, -4.513, -15.365], [-5.146, 1.84, -15.322], [-2.034, 5.004, -15.241], [-4.686, -1.803, -15.133], [-2.012, 0.22, -15.113], [-0.739, 2.524, -14.76], [-4.592, 4.477, -14.649], [-7.53, 1.874, -14.171], [-2.98, 2.638, -14.032], [-1.646, 5.728, -13.356], [-4.995, -1.536, -13.165], [-2.343, -0.456, -13.12], [-4.796, -3.745, -12.593], [-3.402, 6.083, -12.472], [-6.968, -1.353, -12.436], [-7.268, 2.809, -12.214], [-4.218, 0.25, -12.305], [-1.041, 0.827, -12.168], [-3.651, 3.412, -11.894], [-6.576, -3.128, -11.624], [-6.043, -0.148, -11.127], [-4.56, 1.874, -11.034], [-6.495, 1.764, -10.537], [-4.945, 4.956, -10.167], [-2.338, 4.901, -10.086], [-2.842, 1.355, -9.99], [-1.642, -0.963, -9.987], [-4.411, -1.184, -9.96], [-5.757, -3.764, -9.862], [-6.49, 1.85, -8.44], [-1.669, 4.681, -8.252], [-4.821, 4.678, -8.15], [-3.223, 1.851, -8.147], [-4.864, -0.933, -8.091], [-6.447, -3.706, -8.073], [-1.633, -0.933, -8.006], [-4.878, 2.781, -7.615], [-6.523, 0.007, -7.607], [-8.06, 2.79, -7.536], [-1.618, 2.838, -7.531], [-3.241, 5.599, -7.423], [-3.25, 0.013, -7.402], [-4.796, -2.797, -7.398], [-4.853, -2.803, -5.474], [-6.488, 0.014, -5.627], [-3.246, 0.012, -5.471], [-4.872, 2.792, -5.632], [0.023, -0.009, -5.573], [-1.62, 2.815, -5.566], [-3.234, 5.599, -5.489], [-6.495, -3.755, -4.897], [-1.593, 4.675, -4.89], [-4.889, -0.916, -4.887], [-6.466, 1.861, -4.9], [-1.603, -0.929, -4.89], [-3.25, 1.904, -4.898], [-4.855, 4.636, -4.886], [-6.478, -3.74, -2.929], [-1.619, 4.675, -2.929], [-4.858, -0.935, -2.929], [-6.478, 1.87, -2.929], [-1.619, -0.935, -2.929], [-3.239, 1.87, -2.929], [-4.858, 4.675, -2.929], [-4.858, -2.805, -2.296], [-6.478, 0.0, -2.296], [-3.239, 0.0, -2.296], [-4.858, 2.805, -2.296], [0.0, 0.0, -2.296], [-1.619, 2.805, -2.296], [-3.239, 5.61, -2.296], [-4.858, -2.805, -0.316], [-6.478, 0.0, -0.316], [-3.239, 0.0, -0.316], [-4.858, 2.805, -0.316], [0.0, 0.0, -0.316], [-1.619, 2.805, -0.316], [-3.239, 5.61, -0.316], [-6.478, -3.74, 0.316], [-1.619, 4.675, 0.316], [-4.858, -0.935, 0.316], [-6.478, 1.87, 0.316], [-1.619, -0.935, 0.316], [-3.239, 1.87, 0.316], [-4.858, 4.675, 0.316], [-6.478, -3.74, 2.296], [-1.619, 4.675, 2.296], [-4.858, -0.935, 2.296], [-6.478, 1.87, 2.296], [-1.619, -0.935, 2.296], [-3.239, 1.87, 2.296], [-4.858, 4.675, 2.296], [-4.858, -2.805, 2.929], [-6.478, 0.0, 2.929], [-3.239, 0.0, 2.929], [-4.858, 2.805, 2.929], [0.0, 0.0, 2.929], [-1.619, 2.805, 2.929], [-3.239, 5.61, 2.929], [-4.868, -2.8, 4.911], [-6.473, 0.01, 4.951], [-3.256, -0.003, 4.912], [-4.85, 2.787, 4.86], [-0.036, -0.01, 4.959], [-1.624, 2.83, 4.937], [-3.213, 5.59, 4.965], [-6.463, -3.727, 5.555], [-1.561, 4.682, 5.63], [-4.841, -0.936, 5.667], [-6.457, 1.884, 5.609], [-1.69, -0.95, 5.542], [-3.243, 1.873, 5.594], [-4.902, 4.652, 5.522], [-8.178, 2.935, 7.619], [-3.624, 5.239, 7.572], [-1.308, 2.484, 7.722], [-6.417, 1.166, 8.064], [-5.116, 3.234, 7.573], [-3.768, 1.11, 7.871], [-1.703, -1.161, 7.631], [-1.84, 4.423, 7.831], [-5.278, -1.065, 8.075], [-6.345, -2.286, 9.274], [-3.583, -2.585, 9.521], [-5.217, -3.863, 9.529], [-5.158, 3.275, 9.687], [-2.398, -1.048, 9.556], [-3.138, 0.875, 9.784], [-1.158, 4.74, 9.895], [-2.662, 6.031, 10.363], [-4.953, 1.522, 10.692], [-4.154, 4.64, 11.018], [-6.598, 0.465, 11.21], [-2.353, 3.478, 11.12], [-6.272, -4.574, 11.226], [-1.923, 1.504, 11.473], [-1.946, -0.53, 11.717], [-1.669, 7.302, 11.782], [-5.271, 3.226, 12.2], [-3.835, -2.558, 12.203], [-3.85, 0.988, 12.394], [-5.141, -3.886, 12.847], [-3.345, -0.895, 13.163], [-6.485, -0.027, 13.247], [-1.733, 3.55, 13.233], [-4.455, 2.328, 13.778], [-1.084, 1.321, 14.496], [-2.186, 5.668, 14.312], [-7.411, 2.189, 14.439], [-6.24, -2.037, 14.647], [-4.332, 4.933, 15.21], [-3.261, 0.802, 15.638], [-1.432, -1.042, 16.115], [-5.296, -4.124, 16.045], [-2.163, 3.349, 15.955], [-6.114, 0.321, 15.876], [-1.144, 1.262, 17.466], [-4.188, -1.584, 16.012], [-1.79, 5.467, 17.688], [-4.772, 2.66, 16.564], [-4.496, 5.028, 17.897], [-7.012, 2.187, 18.343], [-3.745, 0.616, 18.162], [-6.26, -1.918, 18.265], [-1.585, -1.07, 18.903], [-5.078, -3.91, 19.681], [-2.574, 3.138, 18.684], [-5.812, 0.286, 19.865], [-4.744, 3.012, 20.584], [-2.047, 5.326, 20.361], [-3.773, -1.796, 20.463], [-1.096, 1.282, 20.076]]}, "structure_relaxed_in_r2scan": {"lattice_angstrom": [[-1.619, 8.415, 0.0], [-6.478, -5.61, 0.0], [2.914, 1.063, 37.638]], "species": ["Cu", "Cu", "Cu", "Cu", "Sc", "Sc", "Sc", "Sc", "Cu", "Cu", "Cu", "Cu", "O", "O", "O", "Sc", "Sc", "Sc", "O", "Sc", "Sc", "Zn", "O", "O", "O", "Sc", "Zn", "Zn", "Zn", "Zn", "Zn", "Zn", "O", "O", "O", "O", "O", "O", "O", "Zn", "Zn", "Zn", "Zn", "Zn", "Zn", "Zn", "O", "O", "O", "O", "O", "O", "O", "Zn", "Zn", "Zn", "Zn", "Zn", "Zn", "Zn", "O", "O", "O", "O", "O", "O", "O", "Zn", "Zn", "Zn", "Zn", "Zn", "Zn", "Zn", "O", "O", "O", "O", "O", "O", "O", "Zn", "Zn", "Zn", "Zn", "Zn", "Zn", "Zn", "O", "O", "O", "O", "O", "O", "O", "Zn", "Zn", "Zn", "Zn", "Zn", "Zn", "Zn", "O", "O", "O", "O", "O", "O", "O", "Zn", "Zn", "Zn", "Zn", "Zn", "Zn", "Zn", "Zn", "Zn", "Zn", "Zn", "Zn", "Zn", "O", "O", "Zn", "O", "O", "Sc", "O", "Sc", "O", "Sc", "O", "Sc", "Sc", "O", "O", "O", "Sc", "O", "Sc", "O", "O", "O", "Sc", "Sc", "Cu", "Cu", "Sc", "Cu", "Cu", "Cu", "Cu", "Cu", "Cu", "Sc", "Sc", "Sc", "Sc", "Cu", "Cu", "Cu", "Cu", "Sc", "Sc", "Sc", "Sc", "Cu", "Cu", "Cu", "Cu", "Sc", "Sc", "Sc", "Sc"], "cartesian_positions_angstrom": [[-6.349, -0.364, -16.809], [-2.22, -1.807, -16.74], [-2.853, 2.577, -16.572], [-5.373, -4.547, -15.326], [-5.106, 1.744, -15.292], [-2.026, 4.999, -15.251], [-4.654, -1.82, -15.112], [-2.006, 0.219, -15.07], [-0.708, 2.54, -14.705], [-4.581, 4.38, -14.641], [-7.514, 1.853, -14.171], [-2.969, 2.637, -13.991], [-1.633, 5.708, -13.368], [-4.924, -1.616, -13.12], [-2.307, -0.484, -13.112], [-4.785, -3.725, -12.572], [-3.394, 6.029, -12.504], [-6.97, -1.379, -12.461], [-7.206, 2.802, -12.185], [-4.165, 0.206, -12.323], [-0.994, 0.775, -12.136], [-3.705, 3.44, -11.842], [-6.61, -3.148, -11.589], [-6.017, -0.188, -11.127], [-4.535, 1.848, -11.021], [-6.474, 1.73, -10.561], [-4.939, 5.009, -10.15], [-2.291, 4.876, -10.124], [-2.88, 1.291, -9.983], [-1.694, -0.992, -10.0], [-4.489, -1.183, -9.951], [-5.741, -3.629, -9.854], [-6.496, 1.853, -8.457], [-1.674, 4.688, -8.261], [-4.82, 4.683, -8.124], [-3.229, 1.845, -8.158], [-4.871, -0.907, -8.055], [-6.464, -3.71, -8.076], [-1.632, -0.948, -8.016], [-4.886, 2.783, -7.632], [-6.536, 0.022, -7.598], [-8.065, 2.791, -7.561], [-1.632, 2.84, -7.543], [-3.235, 5.594, -7.415], [-3.239, 0.012, -7.393], [-4.802, -2.793, -7.406], [-4.857, -2.799, -5.475], [-6.497, 0.019, -5.615], [-3.241, 0.015, -5.46], [-4.878, 2.794, -5.633], [0.019, -0.003, -5.584], [-1.626, 2.817, -5.567], [-3.237, 5.602, -5.476], [-6.498, -3.75, -4.906], [-1.597, 4.674, -4.892], [-4.89, -0.911, -4.894], [-6.472, 1.87, -4.904], [-1.598, -0.925, -4.892], [-3.255, 1.91, -4.903], [-4.86, 4.639, -4.892], [-6.478, -3.74, -2.929], [-1.619, 4.675, -2.929], [-4.858, -0.935, -2.929], [-6.478, 1.87, -2.929], [-1.619, -0.935, -2.929], [-3.239, 1.87, -2.929], [-4.858, 4.675, -2.929], [-4.858, -2.805, -2.296], [-6.478, 0.0, -2.296], [-3.239, 0.0, -2.296], [-4.858, 2.805, -2.296], [0.0, 0.0, -2.296], [-1.619, 2.805, -2.296], [-3.239, 5.61, -2.296], [-4.858, -2.805, -0.316], [-6.478, 0.0, -0.316], [-3.239, 0.0, -0.316], [-4.858, 2.805, -0.316], [0.0, 0.0, -0.316], [-1.619, 2.805, -0.316], [-3.239, 5.61, -0.316], [-6.478, -3.74, 0.316], [-1.619, 4.675, 0.316], [-4.858, -0.935, 0.316], [-6.478, 1.87, 0.316], [-1.619, -0.935, 0.316], [-3.239, 1.87, 0.316], [-4.858, 4.675, 0.316], [-6.478, -3.74, 2.296], [-1.619, 4.675, 2.296], [-4.858, -0.935, 2.296], [-6.478, 1.87, 2.296], [-1.619, -0.935, 2.296], [-3.239, 1.87, 2.296], [-4.858, 4.675, 2.296], [-4.858, -2.805, 2.929], [-6.478, 0.0, 2.929], [-3.239, 0.0, 2.929], [-4.858, 2.805, 2.929], [0.0, 0.0, 2.929], [-1.619, 2.805, 2.929], [-3.239, 5.61, 2.929], [-4.876, -2.812, 4.909], [-6.463, 0.036, 4.949], [-3.263, 0.01, 4.897], [-4.868, 2.788, 4.847], [-0.034, -0.005, 4.925], [-1.648, 2.836, 4.917], [-3.215, 5.602, 4.951], [-6.484, -3.745, 5.595], [-1.555, 4.692, 5.596], [-4.838, -0.938, 5.68], [-6.471, 1.915, 5.649], [-1.682, -0.923, 5.523], [-3.256, 1.883, 5.583], [-4.914, 4.647, 5.549], [-8.268, 2.897, 7.822], [-3.57, 5.289, 7.526], [-1.207, 2.548, 7.701], [-6.42, 1.277, 8.143], [-4.808, 3.194, 7.593], [-3.772, 0.948, 7.834], [-1.76, -1.143, 7.592], [-1.746, 4.524, 7.787], [-5.295, -1.121, 8.075], [-6.346, -2.309, 9.276], [-3.586, -2.599, 9.496], [-5.225, -3.926, 9.577], [-5.129, 3.246, 9.63], [-2.366, -1.084, 9.579], [-3.169, 0.821, 9.773], [-1.126, 4.762, 9.894], [-2.661, 5.994, 10.394], [-4.952, 1.49, 10.691], [-4.126, 4.6, 10.999], [-6.579, 0.42, 11.247], [-2.338, 3.443, 11.041], [-6.249, -4.518, 11.29], [-1.927, 1.496, 11.446], [-1.913, -0.531, 11.724], [-1.641, 7.326, 11.762], [-5.274, 3.182, 12.165], [-3.765, -2.579, 12.178], [-3.839, 0.964, 12.375], [-5.079, -3.866, 12.866], [-3.312, -0.919, 13.167], [-6.473, -0.068, 13.23], [-1.788, 3.513, 13.312], [-4.465, 2.293, 13.753], [-1.043, 1.345, 14.504], [-2.133, 5.69, 14.296], [-7.386, 2.208, 14.455], [-6.2, -2.048, 14.636], [-4.281, 4.937, 15.144], [-3.228, 0.809, 15.591], [-1.436, -1.067, 16.116], [-5.236, -4.108, 16.047], [-2.16, 3.347, 15.949], [-6.087, 0.3, 15.84], [-1.131, 1.252, 17.404], [-4.153, -1.587, 16.006], [-1.768, 5.459, 17.658], [-4.774, 2.634, 16.532], [-4.436, 5.005, 17.868], [-7.054, 2.167, 18.292], [-3.711, 0.592, 18.117], [-6.254, -1.931, 18.226], [-1.586, -1.097, 18.917], [-5.071, -3.937, 19.611], [-2.538, 3.119, 18.667], [-5.825, 0.256, 19.767], [-4.751, 2.964, 20.464], [-2.035, 5.284, 20.306], [-3.822, -1.822, 20.4], [-1.066, 1.236, 20.005]]}}], "notes_on_the_results": {"notes": ["in cell 1 one or more of the contact's atoms have at least four O neighbours, as in their oxide, which the mixed layer's thickness can miss; the barrier is that of this reacted interface", "in cell 1 the two interfaces together hold much more O than the semiconductor's formula gives, as the search could add and remove atoms; a real contact with less O to draw on could have another barrier", "at electron barriers under 0.37 eV the Fermi level is inside r²SCAN's own conduction band, whose electrons may hold the barrier up", "in its cell the two crystals have mixed, so the interface isn't abrupt: the barrier there is that of the mixed layer found, and not of the contact's own crystal and face, and the interface energy includes the heat of that reaction, as far as this thin cell and short search let it go", "the search could add or remove atoms at the chemical potentials given, as if from a reservoir, and the interface energy includes what that gained; had the two crystals been their only source, with pure elements left over, the same cells would give −4.22 J/m², or less if those elements reacted in turn"]}, "run_times": ["structure search with the learned potential PET-MAD (175 atoms): 1,147 s on 16 vCPUs (AMD EPYC).", "r²SCAN relaxation in our DFT code (175 atoms): 306 s on 16 vCPUs (AMD EPYC).", "r²SCAN single point in our DFT code (175 atoms): 982 s on 16 vCPUs (AMD EPYC)."]}